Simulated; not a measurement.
{"formula": "Na2UF8", "space_group": "I4/mmm", "property": "point defect", "of": {"defect": "Cl on F's site"}, "method": {"name": "r²SCAN supercell at one k-point, searched from several starting structures in PBEsol, corrected for its size, and set against HSE06's band edges", "program": "VASP 6.6.1, with our DFT code for the band edges and the permittivity, and pydefect 0.10.1 for the correction"}, "notes": ["Charges from +4 to −2 were calculated, in a supercell of 55 atoms whose images lie 10.1 Å apart. There, at one mean-value k-point, away from Γ, VASP relaxed 19 defect structures with PBEsol, and then, with r²SCAN, the best at each charge that the defect held. A relaxation stops, often at its first step in the second functional, once it is predicted to gain under 4 meV more in the first or 8 meV in the second, and that gain is counted. One that runs out of steps may have up to 50 meV left. The size correction (after Kumagai and Oba) uses a static permittivity of 4.5 to 6.3 by axis.", "The band edges are HSE06's, by our DFT code, 4.7 eV apart. Aligned by the mean electrostatic potential, HSE06's valence-band top lies 1.05 eV below r²SCAN's, and its conduction-band bottom 0.40 eV above r²SCAN's, whose gap is 3.22 eV with the supercell's settings. These values leave out spin–orbit coupling, which narrows the ground state's gap by 0.18 eV. Unless it is said below, a deep level stays put while those edges move, so its depth changes by that edge's shift.", "The remaining notes are on the crystal's structure and ground state.", "In our tests against measurement, r²SCAN bound uranium's fluorides and chlorides too strongly, by 0.06 to 0.24 eV per atom, and most at its highest valences.", "Where empty 5f levels set the gap, that in r²SCAN can be far narrower than a hybrid functional's, and we haven't tested it against measurement.", "With spin–orbit coupling a gap in r²SCAN is usually too narrow, so it needn't be nearer the real one than the gap without."], "caution": "Some of these results are doubtful; see the notes after them.", "values": {"stable_charges": null, "transition_levels": null, "formation_energy_with_fermi_level_at_valence_band_top_eV": null, "formation_energy_with_fermi_level_in_mid_gap_eV": null}, "structure": {"cell": {"a": 5.497, "c": 10.466}, "sites": [["Na", "4d", 0, 0.5, 0.25], ["U", "2a", 0, 0, 0], ["F", "16m", 0.2215, 0.2215, 0.1182]], "relaxed_in": "r²SCAN", "starting_structure": "a calculated one from the Materials Project"}, "ground_state": {"method": "r²SCAN", "program": "our DFT code", "energy_above_hull_meV_per_atom": 0, "magnetic_order": "none"}, "notes_on_the_results": {"notes": ["The defect's levels aren't settled, since at a charge of −2 a run didn't finish or didn't settle, and at a charge of +4, +1 and 0 the whole cell rearranged. Started from the same rearrangement, the perfect supercell gains nothing that matters in PBEsol, so the rearrangement is the defect's own, and reaches too far for this cell.", "The study goes on without counting those runs of the defect, so none of the numbers below is settled. That leaves no calculated state at a charge of +4, +1, 0 and −2, though one there may be stable. It may lie far lower, so any formation energy below may be far too high, and any charge beyond those that were calculated is a guess. As the Fermi level rises through the gap, the defect's charge goes from +3 to +2, then +1, then 0. (+3/+2) lies 0.99 eV above the valence-band top and 3.67 eV below the conduction-band bottom. (+2/+1) isn't settled: at a charge of +1, a state that holds its electron may be missing. (+1/0) isn't settled: at a charge of +1, a state that holds its electron may be missing. It isn't known whether the defect can turn negative.", "At a charge of +2, it has 2 F at 1.85 to 1.88 Å, where F had 1 U at 2.12 Å, 2 Na at 2.39 Å and 3 F at 2.43 to 2.47 Å (of which 2 Na are now 3.13 Å away, 1 U is now 3.93 Å away and 3 F are now 3.06 to 3.26 Å away), and lies 1.9 Å off the site, and 2 F atoms have moved 0.8 to 0.9 Å towards the defect's site. At a charge of +3, with one unpaired electron and 83% of the atoms' spin on one Cl and one F, it has 2 F at 1.78 Å, where F had 1 U at 2.12 Å, 2 Na at 2.39 Å and 3 F at 2.43 to 2.47 Å (of which 2 Na are now 3.23 Å away, 1 U is now 3.95 Å away and 3 F are now 3.00 to 3.30 Å away), and lies 2.1 Å off the site, and 2 F atoms have moved 0.9 to 1.1 Å towards the defect's site.", "Formation energy, not settled: 1.84 eV with the Fermi level in mid-gap (−3.81 eV at the valence-band top and 6.00 eV or less at the conduction-band bottom), under the conditions of growth that favour the defect most, with chemical potentials, counted from the elements at 0 K, of −1.20 eV for Cl and −1.46 eV for F, in equilibrium with Cl₂ gas at 1000 K and 1 bar, solid NaUF₆ from the Materials Project and solid Na₃UF₈ from the Materials Project. Where the energy is below zero, the defect would form until it had moved the Fermi level.", "At a charge of +3 the defect can capture an electron from the conduction-band bottom, which frees 3.67 eV. Its luminescence isn't settled, since its levels aren't, so these numbers are only for information. The atoms then move, by 6.7 amu^½ Å in mass-weighted distance, and give 1.32 eV to phonons, so the emission peaks at 2.35 eV. Of that relaxation, 0.19 eV is the correction for the cell's size, mostly for the ions' polarisation beyond it. The motion and its forces are only those within the cell. By the forces that set off that motion, the phonons' mean energy is 39 meV, and so the Huang–Rhys factor is 34. That makes the band 0.54 eV wide at half its height in the cold, and 0.67 eV at 300 K. The two states' parabolas cross 1.0 eV up, which is the classical barrier to capture without light. Any error in HSE06's gap passes into these energies.", "At a charge of +4, +2, +1, 0 and −2 at least one starting structure didn't settle, or rearranged the whole cell, and is left out. Much of the conduction-band bottom lies on U, whose 5f levels r²SCAN misplaces, so the defect's levels are less sure than usual.", "These further numbers aren't settled. States at a charge of +4 and 0 aren't counted, since the whole cell rearranged. If they are counted, then by r²SCAN's own states, at +4, +3, +2 and 0, (+4/+3) lies 0.81 eV above the valence-band top, and (+2/0) lies 2.22 eV below the conduction-band bottom. With a calculated band mass of 15 free-electron masses, a hydrogen-like model would bind the electron at a charge of +1 by roughly 32 eV, though it doesn't hold for so tight an orbit.", "At a charge of +3 it has moved so far that it is really an interstitial beside a vacancy. An electron that might trap itself beside it wasn't sought. Only the nearest neighbours are listed, so longer bonds may be left out."], "on_the_method": {"known_error": "This sort of defect wasn't checked systematically, but donors' levels deeper than 0.1 eV were 0.4 eV from measured ones on average, and anion vacancies' 0.6 eV; formation energies were 0.5 eV off for Schottky and Frenkel pairs, nearly all in halides, and a like calculation of neutral oxygen vacancies was 0.8 eV off."}}, "run_times": {"this_property": ["Our DFT code, r²SCAN single point (11 atoms, 75 k-points): 13 s on 4 vCPUs (Intel Xeon).", "Our DFT code, HSE06 single point with band energies (11 atoms, 32 k-points, bands at 1 k-point): 14 s on 16 vCPUs (AMD EPYC).", "Our DFT code, r²SCAN single point with band energies (11 atoms, 147 k-points, bands at 4 k-points): 9 s on 4 vCPUs (Intel Xeon).", "Our DFT code, r²SCAN DFPT Γ-point phonons, permittivity and Born charges with their ground state (11 atoms, 75 k-points): 88 s on 16 vCPUs (AMD EPYC).", "pydefect, finite-size charge corrections, 16 runs: 2 to 3 s each on 4 vCPUs (AMD EPYC), summing to 38 s.", "Its runs, timed or not, include those on the perfect crystal, and any on an element, but not those behind its hull of competing phases."]}}